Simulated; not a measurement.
{"formula": "EuZrS3", "space_group": "Pnma", "property": "orbital make-up of the electronic states", "method": {"name": "r²SCAN, with Löwdin's projections of the states", "program": "our DFT code", "known_error": "In our tests on 61 crystals, our DFT code and VASP agreed within 0.05 eV on a centre and 1 point on a share nine times in ten, but another choice of orbitals often changes a share by 10 to 60% of itself, and typically moves a centre by 0.1 eV, or by 0.3 for an early metal's d and 0.7 for a metal's p."}, "notes": ["Our DFT code projects the states on free atoms' orbitals, made orthogonal by Löwdin's method, and our own script averages over energy, so counts and shares are approximate.", "A shell's centre is the mean energy of the middle 80% of its filled states, over all its element's atoms, and its marks are the means around their 10% and 90% points. Its count includes its share of the bonds, so a formally empty shell has one too.", "Energies are from the Fermi level, and states are counted down to −12 eV, or −17 for Eu 5d, Zr 4d and S 3p. A shell may have gaps between its marks, so its centre is a mean and needn't be a level. Weight in a distant band can pull a mark far out, and the centre too.", "Densities of states are of both spins, and are converged to about 5%, except beside narrow peaks and in dips. Those at the Fermi level are averaged over about 0.1 eV, so beside a steep edge they take in its tail.", "The rest of the states lies in shells that aren't named, such as most elements' outer s, or in no orbital, as between the atoms. Most metals' empty p shells aren't projected on, so their neighbours' counts and shares take in part of that weight.", "The d shell of Eu is wide enough to take in part of the neighbours' states, so its weight in the filled states and at the Fermi level can be too high.", "These states are calculated without spin–orbit coupling, which would split Eu 4f.", "The remaining notes are on the crystal's structure and ground state.", "r²SCAN can make the volume of a compound of divalent Eu 5% too small.", "r²SCAN can choose the wrong magnetic order in a metal."], "caution": "Some of these results are doubtful; see the notes after them.", "structure": {"cell": {"a": 8.501, "b": 3.81, "c": 13.685}, "sites": [["Eu", "4c", 0.0638, 0.25, 0.1805], ["Zr", "4c", 0.3243, 0.25, 0.9463], ["S", "4c", 0.2024, 0.25, 0.7826], ["S", "4c", 0.341, 0.25, 0.5202], ["S", "4c", 0.4882, 0.25, 0.1081]], "relaxed_in": "r²SCAN", "starting_structure": "a measured one from the Crystallography Open Database"}, "values": {"filled_shells": {"Eu 5d": {"electrons_per_atom": 1.4, "centre_eV": null, "lower_mark_eV": null, "upper_mark_eV": -2.3}, "Eu 4f": {"electrons_per_atom": 6.9, "centre_eV": -0.19, "lower_mark_eV": -0.3, "upper_mark_eV": -0.1}, "Zr 4d": {"electrons_per_atom": 2.6, "centre_eV": null, "lower_mark_eV": null, "upper_mark_eV": -2.1}, "S 3p": {"electrons_per_atom": 4.6, "centre_eV": -3.63, "lower_mark_eV": -5.2, "upper_mark_eV": -2.2}}, "states_at_the_fermi_level_per_eV_per_atom": 0.45, "mean_states_per_eV_per_atom_in_ranges_from_the_fermi_level": {"−1.5 to 0 eV": 0.95, "−0.3 to 0 eV": 4.21, "0 to 0.3 eV": 0.13, "0 to 1.5 eV": 0.39}, "shares_at_the_fermi_level_percent": {"Eu 4f": 94, "Zr 4d": 3, "S 3p": 2, "Eu 5d": 1, "the rest": 1}, "states_at_the_fermi_level_per_eV_per_atom_of_its_element": {"Eu 5d": 0.021, "Eu 4f": 2.09, "Zr 4d": 0.057, "S 3p": 0.017}}, "ground_state": {"method": "r²SCAN", "program": "our DFT code", "energy_above_hull_meV_per_atom": 0, "magnetic_order": "antiferromagnetic", "kind_of_order_is_decided_in_this_method": false}, "notes_on_the_results": {"notes": ["Part of Eu 5d lies far down, among the s bands, which pull its lower mark down to −13.3 eV, and can pull its centre too, which comes out at −5.51 eV, so neither is given as a value.", "Part of Zr 4d lies far down, among the s bands, which pull its lower mark down to −10.8 eV, and can pull its centre too, which comes out at −4.55 eV, so neither is given as a value.", "Averaged over about 0.1 eV, the curve that gives the ranges' means has 1.182 at its own Fermi level, so the figures at the Fermi level depend much on how the states are smeared and sampled.", "Within 1.5 eV of the Fermi level the density of states, per eV and atom and averaged over about 0.1 eV, is highest (5.13) at −0.20 eV. It stays above half of that from −0.33 to −0.08 eV. Unaveraged, it is under 0.002, as in a gap or a very light band, from about −1.17 to −0.53 eV.", "The remaining notes are on the crystal's structure and ground state.", "The magnetic order is undecided, since the lowest states are too close to rank with confidence.", "r²SCAN puts europium's filled 4f states too high, which often closes a gap. In that functional the crystal's electrons nearly fill whole bands, so the real one may well be a semiconductor."]}, "run_times": {"this_property": ["Our DFT code, r²SCAN single point with density of states (20 atoms, 108 k-points, 680-point k-mesh for the density of states, spin-polarised): 5.4 min on 16 vCPUs (AMD EPYC)."]}}